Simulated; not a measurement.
{"formula": "Hf3TiN", "space_group": "C2/m", "property": "orbital make-up of the electronic states", "method": {"name": "r²SCAN, with Löwdin's projections of the states", "program": "our DFT code", "known_error": "In our tests on 61 crystals, our DFT code and VASP agreed within 0.05 eV on a centre and 1 point on a share nine times in ten, but another choice of orbitals often changes a share by 10 to 60% of itself, and typically moves a centre by 0.1 eV, or by 0.3 for an early metal's d and 0.7 for a metal's p."}, "notes": ["Our DFT code projects the states on free atoms' orbitals, made orthogonal by Löwdin's method, and our own script averages over energy, so counts and shares are approximate.", "A shell's centre is the mean energy of the middle 80% of its filled states, over all its element's atoms, and its marks are the means around their 10% and 90% points. Its count includes its share of the bonds, so a formally empty shell has one too.", "What a shell has below the lowest energy that is counted, as in the 2s bands of N, O and F, is left out, so its count can be short.", "Energies are from the Fermi level, and states are counted down to −12 eV. A shell may have gaps between its marks, so its centre is a mean and needn't be a level. Weight in a distant band can pull a mark far out, and the centre too.", "Densities of states are of both spins, and are converged to about 5%, except beside narrow peaks and in dips. Those at the Fermi level are averaged over about 0.1 eV, so beside a steep edge they take in its tail.", "The rest of the states lies in shells that aren't named, such as most elements' outer s, or in no orbital, as between the atoms. Most metals' empty p shells aren't projected on, so their neighbours' counts and shares take in part of that weight.", "These states are calculated without spin–orbit coupling, which would split Hf 5d."], "values": {"filled_shells": {"Hf 5d": {"electrons_per_atom": 2.9, "centre_eV": -1.6, "lower_mark_eV": -4.9, "upper_mark_eV": -0.3}, "Ti 3d": {"electrons_per_atom": 2.7, "centre_eV": -1.52, "lower_mark_eV": -5.3, "upper_mark_eV": -0.2}, "N 2p": {"electrons_per_atom": 4.1, "centre_eV": -5.28, "lower_mark_eV": -6.2, "upper_mark_eV": -2.9}}, "states_at_the_fermi_level_per_eV_per_atom": 0.96, "mean_states_per_eV_per_atom_in_ranges_from_the_fermi_level": {"−1.5 to 0 eV": 1.07, "−0.3 to 0 eV": 0.87, "0 to 0.3 eV": 0.88, "0 to 1.5 eV": 0.62}, "shares_at_the_fermi_level_percent": {"Hf 5d": 61, "Ti 3d": 27, "N 2p": 1, "the rest": 11}, "states_at_the_fermi_level_per_eV_per_atom_of_its_element": {"Hf 5d": 0.98, "Ti 3d": 1.3, "N 2p": 0.059}}, "structure": {"cell": {"a": 7.312, "b": 9.829, "c": 5.978, "beta": 124.88}, "sites": [["Hf", "4i", 0.0684, 0, 0.3041], ["Hf", "8j", 0.2487, 0.2266, 0.7511], ["Ti", "4i", 0.4387, 0, 0.1839], ["N", "4i", 0.2558, 0, 0.7565]], "relaxed_in": "r²SCAN", "starting_structure": "a calculated one from the Alexandria database"}, "ground_state": {"method": "r²SCAN", "program": "our DFT code", "energy_above_hull_meV_per_atom": 90, "magnetic_order": "none"}, "notes_on_the_results": {"notes": ["Within 1.5 eV of the Fermi level the density of states, per eV and atom and averaged over about 0.1 eV, is highest (1.33) at −0.85 eV. It stays above half of that from −1.78 to +0.33 eV, which reaches beyond those 1.5 eV. Within 1.5 eV of the Fermi level it is lowest (0.38) at +0.70 eV."]}, "run_times": {"this_property": ["Our DFT code, r²SCAN single point with density of states (10 atoms, 7×7×7 k-mesh, 2,366-point k-mesh for the density of states): 78 s on 16 vCPUs (AMD EPYC)."]}}